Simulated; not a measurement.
{"material": "amorphous SiO₂/largely crystalline HfO₂ with an oxide layer of 75% Ta and 25% Mg", "family": "dipole layers between amorphous silica and largely crystalline hafnia", "design": {"dopant": "Mg", "codopant": "Ta", "share": 75}, "added_cations_1e14_per_cm2": {"Mg": 1.81, "Ta": 5.44}, "method": "Learned potentials made this structure. NEP89 quenched the two films, and PET-MAD relaxed them, and then, with every mass set to 25 u, melted the middle of the stack at 5000 K, held it at 3200 K for 4.5 ps, cooled it to 1400 K in 9 ps and then to 100 K, and relaxed it. r²SCAN at 500 eV (PAW, Γ point, dipole correction) then relaxed it for up to 12 steps, towards 0.12 eV/Å. Atoms tagged 0 stayed where the potentials put them, and those tagged 2 moved as one body. The undoped stacks' and crystalline oxides' values were calculated beforehand in the DFT code, with the same PAW files. A threshold shift is the vacuum step of a blank, which is the same stack with a layer of HfO₂, less this stack's.", "check_against_measurements": "This method missed its check: for six elements, differences between mean shifts were 0.32 V off, where 0.25 was allowed and predicting no change gives 0.44. That supports a large change's direction, and not its size. The other quantities are unchecked.", "limits": "There is no silicon channel, gate metal or fixed charge, and the layer was put at the interface by hand. The potentials have no explicit long-range electrostatics. PET-MAD's energies favour large dipoles more than r²SCAN's do, so it probably exaggerates differences between layers. The slab's free faces can set its gap. The melt's height is fixed by an assumed volume for each oxide, which the added thickness mostly repeats.", "note": "This is one small glass. Its step scatters from glass to glass by 0.6 to 1.2 V, depending on the layer, so only the mean of many is a prediction. A state's shares are as the DFT code divides it among the atoms, and another division would give other shares.", "zero_of_the_shifts": "The blank only adds HfO₂ to HfO₂, which should shift nothing, yet its vacuum step lies 0.26 ± 0.05 V from that of the stack with no layer, for an unknown cause. So the zero of these shifts is unsure by about that much, and those from the blank were mostly more negative than the measured ones. This layer's mean shift is negative from the blank and positive from the stack with no layer, so the calculation doesn't show which way it moves a threshold.", "threshold_shift_of_all_cells_V": {"mean": -0.148, "standard_error": 0.067, "cells": 127, "mean_from_the_stack_with_no_layer": 0.116}, "r2SCAN": {"vacuum_step_hafnia_less_silica_eV": -0.719, "slab_gap_eV": 3.999, "highest_filled_state_shares": {"O": 0.95, "Si": 0.0, "Hf": 0.04, "Ta": 0.01, "Mg": 0.0}, "lowest_empty_state_shares": {"O": 0.36, "Si": 0.0, "Hf": 0.12, "Ta": 0.52, "Mg": 0.0}, "threshold_shift_V": -0.077, "largest_force_left_eV_per_angstrom": 0.115, "dopants": {"Mg": {"effective_coordination_number": 4.03, "oxygen_bond_angstrom": 2.002, "share_of_its_oxygens_on_Si": 0.33, "share_of_its_oxygens_on_Hf": 0.44}, "Ta": {"effective_coordination_number": 4.59, "oxygen_bond_angstrom": 1.905, "share_of_its_oxygens_on_Si": 0.3, "share_of_its_oxygens_on_Hf": 0.52}}, "Si_O_Si_bridges": 41, "oxygens_on_one_Si": 14, "O_O_bonds": 0}, "structure_from_the_learned_potentials": {"cell_angstrom": [10.5, 10.5, 29.0], "elements": "O Si O O Si O O O Si O O O Si Si O O Si O O Si Si Si O O O O O O O Si Si O O Si O Si Si O Si O O O O O O O Si O O Si O Si O Si O Si O O O Si O O O Si O O Si Si O O O O O O Hf O O Hf O Hf O Hf O O Hf O O O O O O Hf O O Hf Hf O O Hf O Hf O O O O O O Hf Hf Hf O Hf O Hf Hf O Hf O O O O Hf O O O Hf Hf O O Hf O O O Hf O O Hf O O O Hf O O O O O O O O Ta O Ta O Ta O O O Ta O Ta O O O Ta O Mg O O Mg", "tags": "1110100111100111100000000110110111001101000010001111101001101001000010112221222212112121221121211111221121111122211211221122122112221211122212211111111111111111111111111", "positions_angstrom": [[9.775, 5.383, 12.288], [8.522, 5.545, 13.387], [5.949, 6.076, 9.098], [5.727, 4.44, 7.208], [5.756, 8.471, 11.02], [9.86, 3.636, 5.808], [4.069, 10.345, 7.547], [7.21, 8.158, 10.318], [9.283, 0.545, 11.086], [6.858, 3.731, 9.582], [5.226, 10.032, 11.054], [3.89, 1.062, 5.204], [5.192, 7.603, 5.992], [3.78, 0.284, 11.236], [3.176, 5.832, 9.065], [1.401, 7.559, 10.036], [1.577, 6.213, 9.183], [2.062, 2.992, 5.557], [9.553, 6.292, 5.966], [6.739, 4.906, 8.366], [4.602, 10.347, 6.002], [10.162, 10.208, 6.434], [0.714, 2.523, 7.744], [4.682, 3.587, 5.12], [3.867, 2.398, 7.463], [8.725, 6.861, 14.362], [3.395, 4.186, 16.56], [0.279, 1.008, 5.637], [8.723, 2.183, 8.523], [8.434, 8.674, 9.332], [3.622, 2.554, 5.843], [0.687, 5.052, 9.947], [2.695, 4.494, 14.261], [8.863, 7.817, 15.666], [6.201, 0.14, 6.169], [4.479, 6.776, 8.836], [0.609, 4.954, 11.565], [0.014, 1.402, 10.332], [4.22, 1.172, 8.489], [3.449, 1.146, 9.875], [7.399, 4.626, 5.232], [4.439, 8.884, 5.294], [8.222, 4.952, 7.679], [5.248, 6.187, 5.198], [5.875, 1.455, 8.834], [1.017, 6.368, 7.674], [5.783, 4.693, 5.615], [9.318, 7.638, 8.302], [3.922, 1.252, 12.534], [2.735, 4.517, 12.602], [2.5, 9.858, 11.419], [4.098, 4.608, 15.203], [9.327, 9.561, 10.371], [8.778, 4.847, 6.132], [6.537, 2.65, 12.359], [7.301, 9.563, 6.672], [8.658, 9.953, 5.893], [9.521, 0.629, 12.678], [0.415, 8.42, 12.788], [10.303, 7.266, 7.058], [7.85, 1.226, 10.654], [10.142, 0.188, 7.988], [4.367, 7.405, 7.363], [7.31, 2.073, 9.363], [7.586, 9.566, 8.274], [0.325, 8.695, 6.404], [10.347, 1.604, 8.756], [0.586, 2.57, 6.129], [1.426, 3.626, 12.107], [6.732, 8.081, 6.269], [7.187, 5.544, 12.565], [4.551, 7.813, 10.089], [8.769, 9.473, 21.865], [5.27, 6.75, 22.065], [1.77, 8.225, 23.45], [10.45, 8.117, 19.46], [3.512, 1.829, 23.874], [0.016, 0.388, 22.344], [5.263, 4.221, 21.868], [0.016, 5.637, 22.351], [8.692, 4.24, 14.375], [5.272, 8.224, 23.455], [3.312, 7.883, 20.184], [1.909, 5.506, 18.248], [7.018, 0.386, 22.352], [5.069, 5.376, 18.345], [7.016, 1.826, 23.88], [8.931, 0.024, 18.133], [0.02, 9.52, 23.818], [1.768, 6.75, 22.063], [8.781, 5.782, 18.533], [8.692, 4.06, 19.737], [1.766, 1.501, 22.058], [3.276, 7.832, 13.094], [8.764, 2.973, 23.455], [1.738, 9.222, 19.746], [7.196, 8.096, 19.471], [3.576, 10.471, 19.92], [6.948, 10.31, 16.166], [6.988, 2.957, 19.677], [1.764, 2.972, 23.452], [7.023, 9.52, 23.828], [3.446, 5.353, 20.262], [3.38, 8.462, 15.482], [3.519, 7.08, 23.874], [8.311, 1.605, 15.72], [10.347, 4.766, 16.573], [5.319, 3.949, 19.816], [10.372, 1.386, 18.637], [9.842, 0.637, 14.637], [0.016, 1.826, 23.875], [3.518, 5.637, 22.349], [8.769, 6.751, 22.064], [1.437, 3.668, 16.252], [1.74, 3.985, 19.767], [8.766, 1.503, 22.062], [0.09, 6.526, 18.172], [0.022, 0.09, 20.27], [3.522, 9.523, 23.826], [0.021, 7.078, 23.879], [0.145, 5.342, 20.154], [8.706, 9.387, 19.743], [5.275, 9.471, 21.869], [5.268, 1.499, 22.066], [7.318, 4.556, 16.811], [8.771, 8.224, 23.452], [7.017, 5.636, 22.353], [0.298, 2.343, 15.33], [1.495, 2.674, 17.989], [3.517, 0.387, 22.348], [7.007, 4.269, 23.829], [1.774, 9.472, 21.865], [1.441, 0.024, 18.187], [5.264, 2.974, 23.454], [7.042, 0.029, 20.29], [0.0, 2.798, 20.102], [5.457, 9.474, 19.543], [8.758, 4.223, 21.871], [7.021, 7.076, 23.88], [1.764, 4.221, 21.869], [6.857, 6.488, 18.22], [0.009, 4.268, 23.825], [3.513, 4.272, 23.826], [5.902, 10.39, 17.833], [5.942, 8.882, 15.186], [3.596, 2.884, 19.578], [9.136, 2.899, 17.997], [8.72, 9.457, 15.281], [0.938, 10.147, 15.298], [2.289, 9.602, 16.456], [5.114, 3.469, 14.733], [1.853, 8.116, 11.87], [7.635, 7.635, 16.736], [5.347, 2.053, 13.522], [3.374, 0.542, 16.61], [4.196, 4.277, 12.082], [10.232, 7.579, 16.506], [4.773, 7.798, 14.253], [6.092, 0.83, 14.649], [8.675, 3.57, 16.158], [2.215, 8.074, 17.936], [1.906, 5.92, 12.104], [4.8, 6.051, 15.018], [3.541, 6.692, 18.771], [6.943, 5.43, 20.2], [3.189, 1.345, 18.418], [5.031, 7.811, 18.249], [5.761, 7.982, 12.563], [6.113, 4.392, 11.554]]}, "structure_after_r2SCAN": {"cell_angstrom": [10.5, 10.5, 29.0], "elements": "O Si O O Si O O O Si O O O Si Si O O Si O O Si Si Si O O O O O O O Si Si O O Si O Si Si O Si O O O O O O O Si O O Si O Si O Si O Si O O O Si O O O Si O O Si Si O O O O O O Hf O O Hf O Hf O Hf O O Hf O O O O O O Hf O O Hf Hf O O Hf O Hf O O O O O O Hf Hf Hf O Hf O Hf Hf O Hf O O O O Hf O O O Hf Hf O O Hf O O O Hf O O Hf O O O Hf O O O O O O O O Ta O Ta O Ta O O O Ta O Ta O O O Ta O Mg O O Mg", "tags": "1110100111100111100000000110110111001101000010001111101001101001000010112221222212112121221121211111221121111122211211221122122112221211122212211111111111111111111111111", "positions_angstrom": [[9.695, 5.063, 11.998], [8.598, 5.285, 13.241], [5.949, 6.076, 9.087], [5.727, 4.44, 7.208], [5.807, 8.466, 10.953], [9.86, 3.636, 5.808], [4.069, 10.345, 7.547], [7.237, 8.11, 10.25], [9.319, 0.467, 11.009], [6.869, 3.713, 9.563], [5.303, 10.033, 11.018], [3.89, 1.062, 5.204], [5.192, 7.603, 5.992], [3.812, 0.194, 11.213], [3.202, 5.804, 9.038], [1.39, 7.417, 10.086], [1.596, 6.123, 9.157], [2.062, 2.992, 5.557], [9.553, 6.292, 5.966], [6.739, 4.906, 8.366], [4.602, 10.347, 6.002], [10.162, 10.208, 6.434], [0.714, 2.523, 7.744], [4.682, 3.587, 5.12], [3.867, 2.398, 7.463], [9.007, 6.578, 14.156], [3.657, 3.698, 16.379], [0.279, 1.008, 5.637], [8.738, 2.204, 8.516], [8.449, 8.652, 9.299], [3.622, 2.554, 5.843], [0.775, 4.872, 9.827], [2.846, 4.223, 14.146], [9.177, 7.541, 15.446], [6.201, 0.14, 6.169], [4.479, 6.776, 8.836], [0.629, 4.709, 11.435], [0.043, 1.373, 10.317], [4.22, 1.172, 8.489], [3.443, 1.07, 9.874], [7.399, 4.626, 5.232], [4.439, 8.884, 5.294], [8.222, 4.952, 7.679], [5.248, 6.187, 5.198], [5.87, 1.457, 8.829], [1.017, 6.368, 7.674], [5.783, 4.693, 5.615], [9.318, 7.638, 8.302], [3.932, 1.152, 12.524], [2.771, 4.368, 12.487], [2.634, 9.654, 11.448], [4.298, 4.272, 15.049], [9.388, 9.483, 10.331], [8.778, 4.847, 6.132], [6.557, 2.458, 12.128], [7.301, 9.563, 6.672], [8.658, 9.953, 5.893], [9.564, 0.508, 12.582], [0.617, 8.284, 12.908], [10.303, 7.266, 7.058], [7.888, 1.109, 10.556], [10.142, 0.188, 7.988], [4.367, 7.405, 7.363], [7.319, 2.054, 9.345], [7.586, 9.566, 8.274], [0.325, 8.695, 6.404], [10.347, 1.604, 8.756], [0.586, 2.57, 6.129], [1.5, 3.419, 11.984], [6.732, 8.081, 6.269], [7.153, 5.382, 12.619], [4.562, 7.841, 10.053], [9.05, 9.103, 21.575], [5.551, 6.38, 21.774], [2.051, 7.854, 23.16], [10.743, 7.788, 19.162], [3.792, 1.459, 23.584], [0.297, 0.018, 22.054], [5.544, 3.851, 21.577], [0.297, 5.267, 22.06], [8.84, 3.948, 14.162], [5.553, 7.854, 23.164], [3.596, 7.536, 19.919], [2.181, 5.185, 17.921], [7.298, 0.016, 22.061], [5.322, 5.038, 18.059], [7.296, 1.456, 23.589], [9.188, -0.308, 17.832], [0.301, 9.15, 23.527], [2.048, 6.38, 21.772], [9.058, 5.467, 18.315], [8.946, 3.711, 19.462], [2.047, 1.13, 21.768], [3.505, 7.339, 12.872], [9.045, 2.603, 23.165], [2.027, 8.885, 19.47], [7.479, 7.751, 19.213], [3.847, 10.131, 19.654], [7.204, 9.977, 15.982], [7.259, 2.606, 19.394], [2.045, 2.602, 23.161], [7.304, 9.15, 23.537], [3.708, 5.012, 19.965], [3.594, 8.27, 15.147], [3.8, 6.71, 23.584], [8.5, 1.315, 15.528], [10.555, 4.493, 16.331], [5.595, 3.6, 19.523], [10.64, 1.058, 18.375], [10.034, 0.368, 14.472], [0.297, 1.455, 23.585], [3.798, 5.267, 22.059], [9.05, 6.38, 21.773], [1.656, 3.391, 16.031], [2.009, 3.64, 19.488], [9.047, 1.133, 21.771], [0.345, 6.187, 17.892], [0.293, -0.258, 19.979], [3.803, 9.152, 23.535], [0.302, 6.708, 23.588], [0.452, 5.0, 19.858], [8.986, 9.038, 19.456], [5.556, 9.101, 21.579], [5.548, 1.129, 21.775], [7.562, 4.248, 16.631], [9.052, 7.854, 23.161], [7.298, 5.266, 22.062], [0.458, 2.098, 15.151], [1.739, 2.354, 17.741], [3.798, 0.016, 22.058], [7.288, 3.898, 23.538], [2.054, 9.101, 21.574], [1.729, -0.278, 17.933], [5.545, 2.604, 23.163], [7.328, -0.33, 20.005], [0.267, 2.447, 19.852], [5.735, 9.107, 19.3], [9.039, 3.853, 21.58], [7.302, 6.706, 23.589], [2.045, 3.851, 21.578], [7.129, 6.139, 17.954], [0.29, 3.898, 23.534], [3.794, 3.901, 23.535], [6.122, 10.086, 17.61], [6.185, 8.474, 15.112], [3.87, 2.543, 19.319], [9.418, 2.587, 17.745], [8.971, 9.16, 15.063], [1.178, 9.966, 15.111], [2.53, 9.369, 16.216], [5.332, 3.177, 14.504], [1.979, 7.902, 11.892], [7.981, 7.32, 16.537], [5.544, 1.713, 13.378], [3.65, 0.285, 16.32], [4.201, 4.287, 11.872], [10.57, 7.316, 16.245], [4.998, 7.477, 14.108], [6.363, 0.423, 14.386], [8.91, 3.259, 15.935], [2.56, 7.799, 17.647], [1.812, 5.721, 12.092], [4.947, 5.741, 14.952], [3.82, 6.361, 18.492], [7.199, 5.076, 19.908], [3.515, 1.029, 18.149], [5.329, 7.469, 17.994], [5.921, 7.959, 12.466], [6.108, 4.272, 11.513]]}, "run_times": ["melt and quench of 2 cells with the learned potential PET-MAD, 64 runs (169 atoms): 2,224 to 4,476 s each on 4 vCPUs (AMD EPYC, Intel Xeon).", "r²SCAN relaxation, 128 runs (169 atoms): 119 to 1,225 s each on 16 vCPUs (AMD EPYC, Intel Xeon).", "HSE06 single point, 4 runs (169 atoms): 440 to 830 s each on 16 vCPUs (AMD EPYC, Intel Xeon)."]}